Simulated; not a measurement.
{"formula": "InGa3Sn3", "space_group": "R-3", "property": "orbital make-up of the electronic states", "method": {"name": "r²SCAN, with Löwdin's projections of the states", "program": "our DFT code", "known_error": "In our tests on 61 crystals, our DFT code and VASP agreed within 0.05 eV on a centre and 1 point on a share nine times in ten, but another choice of orbitals often changes a share by 10 to 60% of itself, and typically moves a centre by 0.1 eV, or by 0.3 for an early metal's d and 0.7 for a metal's p."}, "notes": ["Our DFT code projects the states on free atoms' orbitals, made orthogonal by Löwdin's method, and our own script averages over energy, so counts and shares are approximate.", "A shell's centre is the mean energy of the middle 80% of its filled states, over all its element's atoms, and its marks are the means around their 10% and 90% points. Its count includes its share of the bonds, so a formally empty shell has one too.", "Energies are from the Fermi level, and states are counted down to −17 eV. A shell may have gaps between its marks, so its centre is a mean and needn't be a level. Weight in a distant band can pull a mark far out, and the centre too.", "Densities of states are of both spins, and are converged to about 5%, except beside narrow peaks and in dips. Those at the Fermi level are averaged over about 0.1 eV, so beside a steep edge they take in its tail.", "The rest of the states lies in shells that aren't named, such as most elements' outer s, or in no orbital, as between the atoms.", "These states are calculated without spin–orbit coupling, which would split In 5p and Sn 5p.", "The remaining notes are on the crystal's structure and ground state.", "r²SCAN puts grey tin, the reference for Sn, about 0.1 eV per atom too far below white tin, the metal (against the real difference in Mehl et al., arXiv:2010.07168). So a metal's formation energy can be about 0.1 eV too high for each Sn atom, as our fit to measured intermetallics also finds, with a wide scatter. That changes its energy above the hull only where elemental Sn is a competing phase."], "values": {"filled_shells": {"In 5s": {"electrons_per_atom": 1.2, "centre_eV": -4.91, "lower_mark_eV": -8.6, "upper_mark_eV": -1.3}, "In 5p": {"electrons_per_atom": 1.7, "centre_eV": -3.81, "lower_mark_eV": -9.0, "upper_mark_eV": -0.6}, "Ga 4s": {"electrons_per_atom": 1.2, "centre_eV": -5.84, "lower_mark_eV": -9.8, "upper_mark_eV": -1.6}, "Ga 4p": {"electrons_per_atom": 2.0, "centre_eV": -3.79, "lower_mark_eV": -8.7, "upper_mark_eV": -0.6}, "Sn 5s": {"electrons_per_atom": 1.6, "centre_eV": -6.56, "lower_mark_eV": -10.1, "upper_mark_eV": -1.8}, "Sn 5p": {"electrons_per_atom": 2.3, "centre_eV": -3.28, "lower_mark_eV": -8.3, "upper_mark_eV": -0.6}}, "states_at_the_fermi_level_per_eV_per_atom": 0.42, "mean_states_per_eV_per_atom_in_ranges_from_the_fermi_level": {"−1.5 to 0 eV": 0.45, "−0.3 to 0 eV": 0.41, "0 to 0.3 eV": 0.43, "0 to 1.5 eV": 0.44}, "shares_at_the_fermi_level_percent": {"Sn 5p": 39, "Ga 4p": 31, "In 5p": 10, "Sn 5s": 9, "Ga 4s": 7, "In 5s": 3, "the rest": 2}, "states_at_the_fermi_level_per_eV_per_atom_of_its_element": {"In 5s": 0.082, "In 5p": 0.28, "Ga 4s": 0.068, "Ga 4p": 0.3, "Sn 5s": 0.091, "Sn 5p": 0.38}}, "structure": {"cell": {"a": 6.276, "c": 29.594}, "sites": [["In", "6c", 0, 0, 0.1678], ["Ga", "18f", 0.0057, 0.2483, 0.5544], ["Sn", "18f", 0.0043, 0.4152, 0.3782]], "relaxed_in": "r²SCAN", "starting_structure": "a calculated one from the Alexandria database"}, "ground_state": {"method": "r²SCAN", "program": "our DFT code", "energy_above_hull_meV_per_atom": 136, "magnetic_order": "none"}, "notes_on_the_results": {"notes": ["Within 1.5 eV of the Fermi level the density of states, per eV and atom and averaged over about 0.1 eV, is highest (0.52) at +1.45 eV. Within 1.5 eV of the Fermi level it is lowest (0.36) at +0.75 eV."]}, "run_times": {"this_property": ["Our DFT code, r²SCAN single point with density of states (14 atoms, 7×7×7 k-mesh, 12×12×12 k-mesh for the density of states): 1.7 min on 16 vCPUs (Intel Xeon)."]}}